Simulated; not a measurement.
{"formula": "Bi4CoFe3O12", "space_group": "P1", "property": "orbital make-up of the electronic states", "method": {"name": "r²SCAN+U (U = 2.3 eV on Co and 2.5 eV on Fe), with Löwdin's projections of the states", "program": "our DFT code", "known_error": "In our tests on eleven compounds of Cr to Ni, VASP's U, which acts on other orbitals than our DFT code's, gave the d states 1 to 9 points more of the valence edge, in one made the lowest empty state another band's, and moved the d states' centre up by up to 0.4 eV and the anion's p down by up to 0.6 in the five where those were compared, while another choice of orbitals often changes a share by 10 to 60% of itself."}, "notes": ["Our DFT code projects the states on free atoms' orbitals, made orthogonal by Löwdin's method, and our own script averages over energy, so counts and shares are approximate.", "A shell's centre is the mean energy of the middle 80% of its filled states, over all its element's atoms, and its marks are the means around their 10% and 90% points. Its count includes its share of the bonds, so a formally empty shell has one too.", "What a shell has below the lowest energy that is counted, as in the 2s bands of N, O and F, is left out, so its count can be short.", "Energies are from the valence-band top, and states are counted down to −12 eV, or −17 for Bi 6s. A shell may have gaps between its marks, so its centre is a mean and needn't be a level. Weight in a distant band can pull a mark far out, and the centre too.", "The U lowers the filled states of the shell that it acts on and raises the empty ones, so these figures depend on its size.", "The shares of the highest filled and the lowest empty state are means over any states that are degenerate with them. Those within 0.3 eV can differ, since a flatter band nearby can outweigh that state.", "The rest of the states lies in shells that aren't named, such as most elements' outer s, or in no orbital, as between the atoms. Most metals' empty p shells aren't projected on, so their neighbours' counts and shares take in part of that weight.", "These states are calculated without spin–orbit coupling, which would split Bi 6p.", "The remaining notes are on the crystal's structure and ground state.", "In our tests on oxides, the gap in r²SCAN with a U missed measured ones by 0.5 eV on average, and was about as often too wide as too narrow.", "r²SCAN+U can choose the wrong magnetic order, or give one to a crystal that really has none."], "caution": "The crystal's structure or ground state is in some doubt; see the notes after the results.", "values": {"filled_shells": {"Bi 6s": {"electrons_per_atom": 1.8, "centre_eV": -8.41, "lower_mark_eV": -9.9, "upper_mark_eV": -1.0}, "Bi 6p": {"electrons_per_atom": 1.3, "centre_eV": -3.64, "lower_mark_eV": -5.8, "upper_mark_eV": -1.6}, "Co 3d": {"electrons_per_atom": 6.8, "centre_eV": -4.67, "lower_mark_eV": -6.7, "upper_mark_eV": -1.2}, "Fe 3d": {"electrons_per_atom": 5.7, "centre_eV": -5.57, "lower_mark_eV": -6.7, "upper_mark_eV": -1.6}, "O 2p": {"electrons_per_atom": 5.1, "centre_eV": -2.73, "lower_mark_eV": -5.8, "upper_mark_eV": -0.6}}, "shares_within_0.3_eV_of_the_valence_band_top_percent": {"O 2p": 78, "Bi 6s": 8, "Fe 3d": 6, "Co 3d": 3, "Bi 6p": 2, "the rest": 2}, "shares_within_0.3_eV_of_the_conduction_band_bottom_percent": {"Co 3d": 81, "O 2p": 14, "Bi 6p": 2, "Fe 3d": 1, "the rest": 1}, "shares_of_the_highest_filled_state_percent": {"O 2p": 80, "Bi 6s": 9, "Fe 3d": 6, "Co 3d": 3, "Bi 6p": 2, "the rest": 2}, "shares_of_the_lowest_empty_state_percent": {"Co 3d": 82, "O 2p": 13, "Bi 6p": 3, "Fe 3d": 1, "the rest": 2}, "other_spins_edge_below_the_valence_band_top_eV": 0.07, "other_spins_edge_above_the_conduction_band_bottom_eV": 0.93, "top_and_bottom_have_opposite_spins": false}, "structure": {"cell": {"a": 5.619, "b": 5.575, "c": 9.668, "alpha": 89.57, "beta": 72.93, "gamma": 60.64}, "sites": [["Bi", "1a", 0, 0, 0], ["Bi", "1a", -0.0147, 0.5096, 0.5091], ["Bi", "1a", 0.4948, 0.2516, 0.7533], ["Bi", "1a", 0.4932, 0.7511, 0.2515], ["Co", "1a", 0.1567, 0.9204, 0.6416], ["Fe", "1a", 0.1558, 0.421, 0.1454], ["Fe", "1a", 0.661, 0.6697, 0.8926], ["Fe", "1a", 0.6531, 0.1712, 0.3932], ["O", "1a", 0.3515, 0.5596, 0.9935], ["O", "1a", 0.3609, 0.8838, 0.7857], ["O", "1a", 0.3432, 0.0462, 0.4931], ["O", "1a", 0.3559, 0.0297, 0.0545], ["O", "1a", 0.3491, 0.5162, 0.5606], ["O", "1a", 0.347, 0.3896, 0.2908], ["O", "1a", 0.8562, 0.341, 0.7414], ["O", "1a", 0.8529, 0.5099, 0.0371], ["O", "1a", 0.8468, 0.8443, 0.2417], ["O", "1a", 0.8471, 0.3713, 0.3065], ["O", "1a", 0.8459, 1, 0.5373], ["O", "1a", 0.8638, 0.8662, 0.803]], "relaxed_in": "r²SCAN+U (U = 2.3 eV on Co and 2.5 eV on Fe)", "starting_structure": "a calculated one from the Alexandria database"}, "ground_state": {"method": "r²SCAN+U", "program": "our DFT code", "energy_above_hull_meV_per_atom": 26, "magnetic_order": "ferrimagnetic", "kind_of_order_is_decided_in_this_method": false}, "notes_on_the_results": {"notes": ["The remaining notes are on the crystal's structure and ground state.", "The electrons with a U may settle in several states, and this is the lowest that a search found in this cell."]}, "run_times": {"this_property": ["Our DFT code, r²SCAN+U single point with density of states (20 atoms, 90 k-points, 864-point k-mesh for the density of states, spin-polarised): 8.8 min on 16 vCPUs (AMD EPYC)."]}}